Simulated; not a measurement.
{"property": "core-level binding energies and their shifts (XPS)", "surface": "bare In₀.₅Ga₀.₅As(110)", "species": "HCl (hydrogen chloride), after a reaction on the surface. It is split into Cl (bonded to the surface's In) and H (bonded to the surface's As). Within the adsorbate 1 Cl–H bond opened.", "series": ["Core levels of the products of the adsorption of the hydrides of Si, P, S and Cl on bare In₀.₅Ga₀.₅As(110), changing the element", "Core levels of the products of the adsorption of the hydrogen halides on bare In₀.₅Ga₀.₅As(110), changing the halogen", "Core levels of the products of the adsorption of chlorinating gases on bare In₀.₅Ga₀.₅As(110), changing the gas", "Core levels of the products of the adsorption of HCl on the bare (110) faces of zinc-blende semiconductors, changing the compound"], "slab": "The slab was cut from the bulk crystal, with 5 atomic layers and a bare, relaxed back. The lowest 2 are held. Here its cell has 30 As, 15 In, 15 Ga, Cl and H in all, on 1.46 nm², which makes 0.69 of the added species per nm². The alloy is modelled as ordered, with alternate cube planes of In and Ga, so that the two alternate along the face's chains.", "definition": "A binding energy is the energy that takes one electron out of that atom's core shell, with the other electrons relaxed and the nuclei held, as in the main line of an X-ray photoelectron spectrum (XPS). It counts from the clean face's vacuum level, with the substrate's own lines held where they are on the clean face, as spectra are aligned in practice. A measured spectrum counts from the sample's Fermi level, and so lies several eV lower, so it's the distances between the lines here, the substrate's included, that compare with one. A shift is this line less the other, so that a positive one is a higher binding energy. Its initial-state part is the change in the depth of the shell's Kohn–Sham level without a hole, and its final-state part is the rest, which is negative where the hole is better screened. Satellites, multiplets and vibrations are left out.", "method": "Plane-wave PAW DFT in VASP 6.6.1, in r²SCAN, HSE06 and PBEsol, all on that one structure, with a cutoff of 450 eV, real-space projectors, Gaussian smearing of 0.05 eV, a shifted 2×2 mesh, and the Coulomb kernel cut off across the vacuum. The PAW files are As_GW, In_d, Ga_d, Cl_GW and H. Each energy is the difference of two self-consistent total energies, with and without the hole (ΔSCF). The hole is spherical and has no spin, and the rest of the core is frozen. The runs have no spin. The electron leaves the slab. Our own classical correction turns the thin slab, with a hole in every cell, into a thick solid with one hole. It treats the hole as a charge in a layered dielectric (after Komsa and Pasquarello, Phys. Rev. Lett. 110, 095505, 2013), whose permittivity is the slab's own answer to a field in r²SCAN. With a hole the bands' fillings are held, with few or no empty bands, so VASP's warnings of too few bands and of their order are expected. The energy is minimised until a step gains under 3 meV, or for at most 16 steps (twice, if those still gain over 30), in PBEsol from the ground state's orbitals, and then in each other functional from the last one's. That aims at the state which grows out of the ground state, though where the hole pulls an empty level down, electrons can drift into it. HSE06 took one point of that mesh, plus r²SCAN's change from there to the whole mesh. Charges are Bader's, from critic2, and count the hole's own. They're only a rough guide to a shift, since a hole makes its atom's basin swell, and the border between two atoms of one element moves easily. So a species' gain of Bader electrons overstates what the hole draws from the slab, most of all where its atom is bonded to the surface. A bond here is a distance within about 0.4 Å of the sum of two covalent radii.", "scale": "The calculation gives only differences, so each functional is made to match one measured line of each element, which no shift depends on: Cl 2p3/2 at 207.39 eV in HCl gas (as given by Beach, 1985); In 3d5/2 at 443.9 eV from the Fermi level in indium (as given by the X-Ray Data Booklet), with HSE06 made to match r²SCAN on InMe3 gas instead; As 3d5/2 at 41.7 eV from the Fermi level in arsenic (as given by the X-Ray Data Booklet), with HSE06 made to match r²SCAN on AsH3 gas instead; Ga 2p3/2 at 1116.4 eV from the Fermi level in gallium (as given by the X-Ray Data Booklet), with HSE06 made to match r²SCAN on GaMe3 gas instead. ", "known_errors": "Our lab check was on bare and ended faces of Si, Ge, diamond and SiC, small organic molecules on Si and Ge, and bare III–V faces. r²SCAN missed 31 measured shifts between two lines of one element in one sample by 0.12 eV on average, or 25% of their mean size (HSE06 by 0.12 eV and PBEsol by 0.14 eV), and by 0.6 at most, and had the right sign in 24 of the 25 of 0.2 eV or more. It missed 6 distances between lines of unlike elements by 0.17 eV on average, or 0.06% (HSE06 by 0.16 eV and PBEsol by 0.24 eV), and by 0.3 at most. In a change of those from one species or surface to another it missed by 0.23 eV, or 25% of the changes' mean size. That met our own marks. It had no case like this one, with such a species on this sort of substrate, so these values' errors may be larger. The scale of In, As and Ga is set in a metallic crystal, and carries over to other materials less well. On such scales r²SCAN's binding energies of gases were off from measurements by -0.1 to +0.1 eV for Sn, -1.2 to -0.3 eV for Ti, -1.1 to -0.3 eV for Cr, +0.3 to +0.4 eV for Fe and +0.2 to +0.9 eV for Co (at most 0.3%), and no other element was tested. A distance between such a line and another element's has that error too, and shifts between like compounds should be surer. On the molecules by which we chose the PAW files, r²SCAN's shifts differed on average from those of all-electron PySCF, whose whole core relaxes, by 0.09 eV for Cl (3%; 7 molecules; 0.03 eV in the final-state part alone), 0.04 eV for In (2%; 3 molecules; 0.08 eV in the final-state part alone), 0.07 eV for As (3%; 3 molecules; 0.03 eV in the final-state part alone) and 0.04 eV for Ga (2%; 4 molecules; 0.29 eV in the final-state part alone). In tests on a few insulators and semiconductors, a line moved by 0.03 eV on average and 0.16 at most with the holes twice as far apart, at the same coverage (21 holes, in PBEsol); by 0.03 eV on average and 0.10 at most with a thicker slab (9 holes, in PBEsol); by 0.01 eV on average and 0.08 at most with a finer k-mesh (15 holes, in PBEsol); by 0.03 eV on average and 0.13 at most with a cutoff of 600 eV and exact projectors (9 holes, in r²SCAN). Between our thin slabs of one compound, the distance of the substrate's own lines from each other varies by up to about 0.4 eV (0.7 in SrTiO₃). No shift of a surface species from a free molecule was checked against measurements, and such a one also has the error of the face's vacuum level. The lines are for this coverage, and include the field of the species in the other cells. In three PBEsol tests outside metals, a quarter of the coverage moved a line by 0.14 to 0.37 eV, or 14 to 27% of the species' change to the vacuum level. A line also depends on its structure: bonds 0.02 Å shorter moved one molecule's Hf 4f by 0.22 eV.", "substrate": {"about": "Its own lines are of a hole on one atom near the clean slab's middle, which is only 4 Å under its outermost atoms, moved by their initial-state shifts to the mean of that element's atoms there.", "binding_energy_eV": {"In 3d5/2": {"r²SCAN": 449.01, "HSE06": 448.97, "PBEsol": 448.91}, "Ga 2p3/2": {"r²SCAN": 1121.79, "HSE06": 1121.81, "PBEsol": 1121.62}, "As 3d5/2": {"r²SCAN": 45.48, "HSE06": 45.52, "PBEsol": 45.56}}, "electronic_permittivity_in_the_slab's_middle_in_r²SCAN": 12.3, "change_of_the_vacuum_level_from_the_clean_face's_in_r²SCAN_eV": 0.32}, "lines": [{"line": "Cl 2p3/2", "atom": "Cl1", "which_is": "Cl, bonded to In of the surface", "atoms_like_it_with_itself": 1, "bond_lengths_ang": {"surface In": [2.42]}, "height_over_the_clean_face's_outermost_heavy_atom_ang": 1.3, "binding_energy_eV": {"r²SCAN": 202.35, "HSE06": 202.3, "PBEsol": 202.39}, "shifts": [{"from": "free HCl's Cl bonded to H", "eV": {"r²SCAN": -5.04, "HSE06": -5.09, "PBEsol": -5.0}, "initial-state_part_in_r²SCAN_eV": -1.72, "final-state_part_in_r²SCAN_eV": -3.32}], "in_r²SCAN": {"bader_charge_without_and_with_the_hole_e": [-0.67, 0.04], "species'_gain_of_bader_electrons_with_the_hole": 0.3, "correction_for_the_hole's_images_already_included_eV": 2.18}}, {"line": "In 3d5/2", "atom": "In2", "which_is": "surface In bonded to 3 As, and to Cl of the species", "atoms_like_it_with_itself": 1, "bond_lengths_ang": {"As": [2.63, 2.64, 2.66], "species Cl": [2.42]}, "height_over_the_clean_face's_outermost_heavy_atom_ang": -0.3, "binding_energy_eV": {"r²SCAN": 448.81, "HSE06": 448.79, "PBEsol": 448.73}, "shifts": [{"from": "the substrate's own line", "eV": {"r²SCAN": -0.2, "HSE06": -0.18, "PBEsol": -0.18}, "initial-state_part_in_r²SCAN_eV": -0.45, "final-state_part_in_r²SCAN_eV": 0.25}], "in_r²SCAN": {"bader_charge_without_and_with_the_hole_e": [0.97, 1.09], "correction_for_the_hole's_images_already_included_eV": 1.96}}, {"line": "As 3d5/2", "atom": "As3", "which_is": "surface As bonded to H, 2 Ga and In", "atoms_like_it_with_itself": 1, "bond_lengths_ang": {"H": [1.5], "Ga": [2.47, 2.51], "In": [2.64]}, "height_over_the_clean_face's_outermost_heavy_atom_ang": -0.6, "binding_energy_eV": {"r²SCAN": 46.23, "HSE06": 46.27, "PBEsol": 46.21}, "shifts": [{"from": "the substrate's own line", "eV": {"r²SCAN": 0.75, "HSE06": 0.75, "PBEsol": 0.64}, "initial-state_part_in_r²SCAN_eV": 0.42, "final-state_part_in_r²SCAN_eV": 0.33}], "in_r²SCAN": {"bader_charge_without_and_with_the_hole_e": [-0.32, -0.42], "correction_for_the_hole's_images_already_included_eV": 1.93}}], "agreement_of_the_functionals": {"shifts_whose_sign_they_agree_on": 3, "shifts_whose_sign_they_disagree_on": 0, "their_mean_span": "0.07 eV, or 3% of the shifts' mean size"}, "clean_face's_top_atoms'_binding_energies_in_r²SCAN_eV": ["As bonded to Ga and 2 In, 0.0 Å deep: 45.30", "In bonded to 3 As, 0.7 Å deep: 449.34", "As bonded to 2 Ga and In, 0.2 Å deep: 45.30"], "structure": {"about": "In Å, with z along the outward normal. The atoms with lines are numbered, and the rest of the species and the slab's nearest atoms follow.", "cell_ang": [[10.16, 0.0, 0.0], [-0.061, 14.347, 0.0], [0.0, 0.0, 21.0]], "atoms": ["Cl1 0.00 0.00 0.00", "In2 1.16 1.34 -1.65", "As3 7.00 -1.19 -1.89", "H 7.46 -0.36 -0.71", "Ga 4.56 -0.89 -2.14", "Ga 8.03 0.01 -3.83", "As 0.41 3.86 -1.49", "As 0.30 0.06 -3.79", "In 8.30 -3.48 -1.99", "As 3.79 1.16 -1.26"]}, "run_times": ["the ground state of a slab in VASP, in PBEsol and then r²SCAN, with its answer to a field (62 atoms): 1,123 s on 16 vCPUs (AMD EPYC).", "the ground state of a slab in VASP, in PBEsol and then r²SCAN and then HSE06 (62 atoms): 1,479 s on 16 vCPUs (AMD EPYC).", "a core hole of a slab in VASP, in PBEsol and then r²SCAN, 3 runs (62 atoms): 287 to 393 s each on 16 vCPUs (AMD EPYC, Intel Xeon).", "a core hole of a slab in VASP, in PBEsol and then r²SCAN and then HSE06, 3 runs (62 atoms): 910 to 935 s each on 16 vCPUs (AMD EPYC, Intel Xeon)."]}